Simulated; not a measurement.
{"formula": "KBa2NpS5", "space_group": "Immm", "property": "refractive index and optical absorption", "method": {"name": "r²SCAN+rVV10 by independent particles, moved to HSE06's gap, without excitons, local fields, phonons or spin–orbit coupling", "program": "dft", "known_error": "In our test on PbTe, whose gap spin–orbit coupling nearly closes, this method falsely made it a solar cell of 28% efficiency."}, "notes": ["Spin–orbit coupling, which is left out, splits a partly filled f shell, and may change the gap and this spectrum markedly.", "The onsets share the error of HSE06's gap. We have no test on such magnets, and in our tests on four magnetic dioxides of actinides HSE06 missed the measured gap by 0.3 eV on average.", "The remaining notes are on the crystal's structure and ground state.", "A partly filled 5f shell has several states in r²SCAN, and a calculation can end in one that is up to 0.1 eV per atom above the lowest, with another gap and another ranking of the magnetic orders.", "The ground state's moments on neptunium are the spins alone, without the orbital moments that spin–orbit coupling brings. The real moments on neptunium, and their order, may be quite different, or they may vanish.", "r²SCAN puts the filled 5f levels of neptunium too high and the empty ones too low, so the real gap may be much wider than r²SCAN's.", "The ground state's two gaps alone don't show whether spin–orbit coupling has inverted the bands.", "With spin–orbit coupling a gap in r²SCAN+rVV10 is usually too narrow, unless the bands are inverted, so it needn't be nearer the real one than the gap without.", "r²SCAN+rVV10 can choose the wrong magnetic order, or give one to a crystal that really has none."], "caution": "Some of these results are doubtful; see the notes after them.", "values": {"refractive_index_at_long_wavelengths": 2.33, "electronic_permittivity": 5.44, "refractive_index_at_589_nm": 2.56, "refractive_index_at_589_nm_by_polarisation": {"along a": 2.36, "along b": 2.85, "along c": 2.49}, "birefringence_at_long_wavelengths": 0.123, "birefringence_at_589_nm": 0.492, "abbe_number": null, "onset_of_direct_absorption_at_1_per_μm_eV": 1.68, "onset_above_band_gap_eV": 0.26, "onset_of_direct_absorption_at_10_per_μm_eV": 2.27, "direct_absorption_at_589_nm_per_μm": 9.0, "efficiency_of_an_ideal_solar_cell_0.5_μm_thick_by_direct_absorption_percent": 24.6}, "structure": {"cell": {"a": 5.124, "b": 7.441, "c": 14.807}, "sites": [["K", "2a", 0, 0, 0], ["Ba", "4j", 0.5, 0, 0.29], ["Np", "2c", 0.5, 0.5, 0], ["S", "2d", 0.5, 0, 0.5], ["S", "8l", 0, 0.2358, 0.3706]], "relaxed_in": "r²SCAN+rVV10", "starting_structure": "a calculated one from the Alexandria database"}, "ground_state": {"method": "r²SCAN+rVV10", "program": "dft", "energy_above_hull_meV_per_atom": 119, "magnetic_order": "antiferromagnetic"}, "notes_on_the_results": {"notes": ["Spin–orbit coupling takes much of r²SCAN+rVV10's gap, so this spectrum, which lacks it, may be far from the real one.", "Every transition is moved up by 0.77 eV, which makes the least direct gap 1.49 eV, as in HSE06. The band gap in HSE06 is 1.42 eV, and without phonons nothing is absorbed between the two.", "The transition across r²SCAN+rVV10's least direct gap is forbidden or nearly so: its Kane energy 2|p|²/m is under 0.01 eV. The first transition at that point whose mean Kane energy is 1 eV or more lies 2.82 eV higher.", "Some polarisation reaches 1 per μm at 1.67 eV, and at 1.93 eV all of them do, a spread of 0.27 eV. By axis, it is first reached at 1.67 eV along a, 1.91 eV along b and 1.75 eV along c.", "Up to 8 eV, the mean ε₂, smoothed by 0.1 eV, has peaks of 2.1 at 2.2 eV, 2.8 at 2.8 eV, 4.9 at 4.3 eV and 5.1 at 5.8 eV.", "Light of 589 nm lies above the direct gap, so the index there is the real part of a complex one, which we haven't tested and which can change fast with the wavelength. The mean index doesn't rise from 656 nm to 486, where it is 2.71 and 2.55, so it has no Abbe number.", "Sunlight (AM1.5G) offers 32.3 mA/cm² above the band gap of 1.42 eV, of which a film 500 nm thick on a mirror, with no reflection at its front, absorbs 24.0 by direct transitions. With only the radiative loss of a perfect absorber with that gap, a film's efficiency would be 24.6%. That is as uncertain as the absorption near the edge.", "The shift exceeds the gap that it corrects, so the strength of the absorption near the edge is uncertain. Where that absorption is strong, the index is uncertain too, even at long wavelengths. In a magnet one shift for all transitions is crude, and those within an ion's own shell, which colour many such crystals, are missing. With Np, spin–orbit coupling could lower the edge by anything from almost nothing to about 1.2 eV, and no value from this spectrum is corrected for that. If p, d or f levels of Np form a band edge, spin–orbit coupling mixes them, which can brighten a weak or forbidden transition, though not one that parity forbids, and can shrink the spread between polarisations. r²SCAN+rVV10 misplaces the f levels of Np, so the transitions from or to them are unreliable.", "The order of its spins splits polarisations that the given structure makes alike, so the spread of the onsets is unsure, and the birefringence may owe something to that order."]}, "run_times": {"this_property": ["HSE06 single point with band energies, 2 runs (18 atoms, 25 k-points, bands at 6 k-points, spin-polarised): 6.3 to 29 min each on 32 vCPUs (Intel Xeon).", "PBEsol+U single point, 2 runs (18 atoms, 5 k-points, spin-polarised): 23 to 41 s each on 4 vCPUs (Intel Xeon).", "PBEsol+U search for the lowest filling of the orbitals (18 atoms, 5 k-points, spin-polarised, light settings): 4.0 min on 4 vCPUs (Intel Xeon).", "r²SCAN+rVV10 single point with independent-particle optics, 2 runs (18 atoms, 64 k-points, spin-polarised): 58 s (1 k-point for the optics, 73 empty bands) and 30 min (142 empty bands, k·p interpolation between the k-points) on 16 vCPUs.", "Together these used 27 vCPU-hours."]}}